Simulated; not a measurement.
{"material": "amorphous SiO₂/largely crystalline HfO₂ with an oxide layer of 50% Ba and 50% Ca", "family": "dipole layers between amorphous silica and largely crystalline hafnia", "design": {"dopant": "Ca", "codopant": "Ba", "share": 50}, "added_cations_1e14_per_cm2": {"Ba": 3.63, "Ca": 3.63}, "method": "Learned potentials made this structure. NEP89 quenched the two films, and PET-MAD relaxed them, and then, with every mass set to 25 u, melted the middle of the stack at 5000 K, held it at 3200 K for 4.5 ps, cooled it to 1400 K in 9 ps and then to 100 K, and relaxed it. r²SCAN at 500 eV (PAW, Γ point, dipole correction) then relaxed it for up to 12 steps, towards 0.12 eV/Å. Atoms tagged 0 stayed where the potentials put them, and those tagged 2 moved as one body. The undoped stacks' and crystalline oxides' values were calculated beforehand in the DFT code, with the same PAW files. A threshold shift is the vacuum step of a blank, which is the same stack with a layer of HfO₂, less this stack's.", "check_against_measurements": "This method missed its check: for six elements, differences between mean shifts were 0.32 V off, where 0.25 was allowed and predicting no change gives 0.44. That supports a large change's direction, and not its size. The other quantities are unchecked. No measured shift was compared for Ba. No measured shift was compared for Ca.", "limits": "There is no silicon channel, gate metal or fixed charge, and the layer was put at the interface by hand. The potentials have no explicit long-range electrostatics. PET-MAD's energies favour large dipoles more than r²SCAN's do, so it probably exaggerates differences between layers. The slab's free faces can set its gap. The melt's height is fixed by an assumed volume for each oxide, which the added thickness mostly repeats.", "note": "This is one small glass. Its step scatters from glass to glass by 0.6 to 1.2 V, depending on the layer, so only the mean of many is a prediction. A state's shares are as the DFT code divides it among the atoms, and another division would give other shares.", "zero_of_the_shifts": "The blank only adds HfO₂ to HfO₂, which should shift nothing, yet its vacuum step lies 0.26 ± 0.05 V from that of the stack with no layer, for an unknown cause. So the zero of these shifts is unsure by about that much, and those from the blank were mostly more negative than the measured ones.", "threshold_shift_of_all_cells_V": {"mean": -1.093, "standard_error": 0.077, "cells": 128, "mean_from_the_stack_with_no_layer": -0.828}, "r2SCAN": {"vacuum_step_hafnia_less_silica_eV": 1.243, "slab_gap_eV": 3.105, "highest_filled_state_shares": {"Si": 0.0, "O": 0.93, "Hf": 0.05, "Ca": 0.0, "Ba": 0.02}, "lowest_empty_state_shares": {"Si": 0.26, "O": 0.7, "Hf": 0.0, "Ca": 0.01, "Ba": 0.02}, "threshold_shift_V": -2.639, "largest_force_left_eV_per_angstrom": 0.059, "dopants": {"Ba": {"effective_coordination_number": 6.01, "oxygen_bond_angstrom": 2.73, "share_of_its_oxygens_on_Si": 0.57, "share_of_its_oxygens_on_Hf": 0.5}, "Ca": {"effective_coordination_number": 4.66, "oxygen_bond_angstrom": 2.34, "share_of_its_oxygens_on_Si": 0.74, "share_of_its_oxygens_on_Hf": 0.32}}, "Si_O_Si_bridges": 42, "oxygens_on_one_Si": 12, "O_O_bonds": 0}, "structure_from_the_learned_potentials": {"cell_angstrom": [10.5, 10.5, 29.0], "elements": "Si O O Si O O O O O O O O O O Si O O O O Si O Si O Si O O O Si O O Si O Si Si O O O O O Si O O Si Si Si Si Si O O O O O O Si Si O O O Si Si Si Si O O O O O O Si Si O O O O Hf O O Hf Hf O O Hf O O O O O Hf Hf O O Hf Hf O O Hf O O O O O Hf O O O Hf Hf Hf O O Hf O O O Hf O O O O O O O O Hf O Hf Hf Hf Hf O O O O O O O O Hf Hf Hf Hf O O O O Ca Ba Ca O O Ba O O O Ca Ca O Ba Ba O", "tags": "1001111100110100100000001010110110011001000101000001100100111100111110012212212222211111122211212111212122211212122211221122112121112212122211111111111111111111", "positions_angstrom": [[5.814, 5.516, 9.876], [6.033, 1.217, 6.241], [3.886, 8.082, 8.557], [1.326, 3.85, 14.532], [0.569, 3.119, 10.983], [1.044, 5.822, 11.704], [10.414, 1.055, 9.065], [6.636, 4.135, 10.313], [4.447, 2.524, 7.968], [1.002, 2.716, 5.204], [0.124, 4.056, 13.383], [8.118, 2.239, 11.547], [8.086, 0.843, 7.927], [1.652, 7.588, 9.735], [3.244, 1.565, 8.497], [6.092, 9.52, 7.773], [1.765, 5.303, 15.149], [9.304, 9.105, 7.976], [6.905, 5.936, 5.97], [1.547, 9.244, 5.808], [5.449, 5.414, 8.22], [9.769, 4.477, 8.437], [0.288, 3.91, 7.336], [2.596, 6.413, 5.931], [6.463, 0.378, 12.48], [10.462, 9.365, 5.529], [8.765, 9.962, 10.318], [6.982, 0.121, 6.943], [3.403, 8.101, 14.403], [4.422, 5.325, 10.653], [2.14, 1.703, 5.819], [8.981, 4.74, 11.466], [2.832, 9.216, 13.38], [4.805, 9.402, 8.744], [7.857, 9.764, 5.875], [8.878, 3.365, 9.214], [2.078, 8.255, 12.246], [8.753, 5.523, 7.746], [1.642, 5.239, 5.333], [0.787, 1.606, 10.347], [5.622, 3.816, 6.068], [9.032, 7.354, 5.912], [8.516, 5.862, 6.182], [7.275, 1.759, 12.947], [4.952, 2.414, 6.417], [9.768, 9.722, 11.632], [9.152, 8.893, 6.34], [4.192, 6.049, 5.911], [2.104, 0.169, 5.267], [2.278, 7.878, 5.226], [9.487, 4.816, 5.322], [2.334, 1.833, 9.833], [10.206, 8.15, 11.225], [5.515, 5.344, 6.584], [2.284, 7.912, 8.308], [5.27, 9.677, 10.272], [2.138, 6.531, 7.486], [2.01, 1.713, 7.455], [9.15, 0.056, 8.86], [1.165, 7.414, 11.291], [0.047, 4.483, 11.837], [8.092, 3.585, 10.657], [3.814, 0.082, 8.335], [1.738, 9.137, 7.411], [0.042, 5.433, 9.428], [8.259, 1.452, 14.182], [6.752, 6.776, 10.038], [4.596, 1.657, 11.092], [5.069, 0.228, 11.573], [0.465, 4.179, 5.746], [3.65, 2.209, 5.469], [4.057, 9.946, 12.599], [7.348, 10.091, 23.73], [2.1, 3.08, 23.747], [10.014, 10.133, 18.362], [2.1, 10.085, 23.735], [4.544, 6.577, 23.796], [2.049, 8.455, 19.571], [5.972, 3.08, 22.255], [9.788, 3.084, 23.793], [7.348, 3.088, 23.723], [0.727, 10.086, 22.263], [9.789, 6.588, 23.787], [0.596, 2.811, 15.595], [9.322, 9.772, 13.111], [1.287, 6.573, 20.018], [4.866, 10.173, 16.551], [4.955, 9.873, 18.445], [7.673, 4.856, 19.699], [2.1, 6.588, 23.745], [4.544, 3.075, 23.791], [0.73, 3.087, 22.272], [5.001, 3.274, 18.366], [0.923, 3.067, 20.254], [10.113, 4.835, 21.978], [7.681, 8.308, 19.546], [2.136, 8.333, 21.783], [8.697, 10.142, 19.874], [3.218, 10.363, 19.327], [6.285, 8.282, 18.096], [7.384, 8.335, 21.778], [1.934, 4.679, 19.532], [10.111, 8.336, 21.972], [0.951, 8.674, 17.967], [2.139, 4.838, 21.79], [8.642, 8.336, 23.36], [3.392, 1.328, 23.368], [7.517, 1.39, 19.552], [6.245, 6.605, 20.155], [7.386, 4.843, 21.774], [1.916, 1.37, 19.646], [4.543, 10.078, 23.794], [8.719, 6.528, 19.368], [9.789, 10.086, 23.786], [8.639, 1.335, 23.357], [7.383, 1.336, 21.772], [3.147, 2.726, 18.918], [8.763, 8.753, 17.65], [10.112, 1.339, 21.973], [4.856, 1.329, 21.972], [0.804, 10.087, 20.15], [6.223, 9.998, 20.121], [4.862, 4.832, 21.98], [3.392, 8.327, 23.369], [6.259, 3.137, 20.167], [5.13, 6.548, 18.347], [8.64, 4.835, 23.36], [3.612, 6.225, 14.932], [5.974, 10.081, 22.261], [8.682, 4.236, 16.492], [4.82, 5.273, 13.868], [0.8, 1.253, 17.977], [2.136, 1.34, 21.784], [4.86, 8.329, 21.978], [3.804, 5.117, 18.918], [7.349, 6.587, 23.739], [8.7, 1.15, 17.683], [0.73, 6.586, 22.268], [5.978, 6.582, 22.266], [3.395, 4.829, 23.374], [9.844, 3.004, 17.37], [3.799, 8.001, 18.783], [0.667, 4.45, 18.03], [4.84, 6.364, 16.417], [6.397, 4.855, 18.151], [4.452, 3.575, 12.394], [2.538, 4.651, 9.361], [10.492, 1.111, 13.858], [1.866, 10.282, 14.072], [8.706, 3.162, 19.273], [10.107, 6.565, 17.015], [0.462, 0.443, 11.454], [5.878, 1.354, 18.392], [6.293, 2.934, 13.405], [8.771, 7.157, 9.659], [6.447, 4.214, 15.295], [2.542, 3.088, 13.815], [7.179, 9.984, 15.561], [3.069, 1.343, 15.84], [4.858, 3.18, 16.464]]}, "structure_after_r2SCAN": {"cell_angstrom": [10.5, 10.5, 29.0], "elements": "Si O O Si O O O O O O O O O O Si O O O O Si O Si O Si O O O Si O O Si O Si Si O O O O O Si O O Si Si Si Si Si O O O O O O Si Si O O O Si Si Si Si O O O O O O Si Si O O O O Hf O O Hf Hf O O Hf O O O O O Hf Hf O O Hf Hf O O Hf O O O O O Hf O O O Hf Hf Hf O O Hf O O O Hf O O O O O O O O Hf O Hf Hf Hf Hf O O O O O O O O Hf Hf Hf Hf O O O O Ca Ba Ca O O Ba O O O Ca Ca O Ba Ba O", "tags": "1001111100110100100000001010110110011001000101000001100100111100111110012212212222211111122211212111212122211212122211221122112121112212122211111111111111111111", "positions_angstrom": [[5.845, 5.584, 9.852], [6.033, 1.217, 6.241], [3.886, 8.082, 8.557], [1.652, 3.818, 14.271], [0.562, 3.135, 10.916], [1.09, 5.841, 11.65], [10.416, 1.042, 9.066], [6.66, 4.208, 10.334], [4.447, 2.524, 7.968], [1.002, 2.716, 5.204], [0.278, 4.11, 13.338], [8.189, 2.197, 11.384], [8.086, 0.843, 7.927], [1.615, 7.608, 9.705], [3.244, 1.565, 8.497], [6.092, 9.52, 7.773], [2.207, 5.222, 14.901], [9.304, 9.105, 7.976], [6.905, 5.936, 5.97], [1.547, 9.244, 5.808], [5.449, 5.414, 8.22], [9.769, 4.477, 8.437], [0.288, 3.91, 7.336], [2.596, 6.413, 5.931], [6.547, 0.411, 12.389], [10.462, 9.365, 5.529], [8.8, 9.926, 10.328], [6.982, 0.121, 6.943], [3.69, 8.089, 14.226], [4.442, 5.423, 10.6], [2.14, 1.703, 5.819], [9.018, 4.733, 11.463], [2.982, 9.205, 13.309], [4.805, 9.402, 8.744], [7.857, 9.764, 5.875], [8.858, 3.379, 9.173], [2.234, 8.263, 12.148], [8.753, 5.523, 7.746], [1.642, 5.239, 5.333], [0.79, 1.61, 10.343], [5.622, 3.816, 6.068], [9.032, 7.354, 5.912], [8.516, 5.862, 6.182], [7.412, 1.764, 12.83], [4.952, 2.414, 6.417], [9.803, 9.716, 11.654], [9.152, 8.893, 6.34], [4.192, 6.049, 5.911], [2.104, 0.169, 5.267], [2.278, 7.878, 5.226], [9.487, 4.816, 5.322], [2.335, 1.815, 9.834], [10.268, 8.155, 11.269], [5.515, 5.344, 6.584], [2.284, 7.912, 8.308], [5.302, 9.628, 10.26], [2.138, 6.531, 7.486], [2.01, 1.713, 7.455], [9.146, 0.052, 8.871], [1.232, 7.432, 11.287], [0.098, 4.496, 11.8], [8.113, 3.607, 10.629], [3.814, 0.082, 8.335], [1.738, 9.137, 7.411], [0.048, 5.431, 9.421], [8.482, 1.51, 13.987], [6.799, 6.836, 9.947], [4.753, 1.666, 10.85], [5.157, 0.269, 11.482], [0.465, 4.179, 5.746], [3.65, 2.209, 5.469], [4.079, 10.122, 12.529], [7.941, 9.989, 23.397], [2.693, 2.978, 23.415], [10.602, 10.04, 18.047], [2.693, 9.983, 23.403], [5.137, 6.475, 23.464], [2.613, 8.352, 19.257], [6.566, 2.978, 21.923], [10.381, 2.982, 23.461], [7.941, 2.986, 23.391], [1.32, 9.984, 21.931], [10.382, 6.485, 23.455], [1.054, 2.725, 15.342], [9.389, 9.711, 13.142], [1.865, 6.469, 19.694], [5.231, 10.109, 16.285], [5.466, 9.755, 18.157], [8.226, 4.771, 19.363], [2.693, 6.485, 23.413], [5.137, 2.973, 23.459], [1.323, 2.984, 21.94], [5.57, 3.147, 18.057], [1.519, 2.96, 19.915], [10.706, 4.733, 21.645], [8.243, 8.228, 19.219], [2.729, 8.231, 21.451], [9.278, 10.047, 19.56], [3.801, 10.216, 19.149], [6.824, 8.203, 17.759], [7.978, 8.232, 21.446], [2.518, 4.589, 19.225], [10.704, 8.234, 21.639], [1.524, 8.581, 17.644], [2.732, 4.736, 21.458], [9.236, 8.233, 23.028], [3.985, 1.226, 23.036], [8.089, 1.276, 19.244], [6.808, 6.498, 19.805], [7.979, 4.741, 21.442], [2.498, 1.26, 19.331], [5.136, 9.976, 23.461], [9.272, 6.438, 19.037], [10.382, 9.983, 23.454], [9.232, 1.233, 23.025], [7.976, 1.234, 21.439], [3.728, 2.573, 18.542], [9.306, 8.677, 17.354], [10.705, 1.236, 21.641], [5.449, 1.226, 21.64], [1.361, 9.99, 19.812], [6.8, 9.904, 19.787], [5.455, 4.729, 21.648], [3.985, 8.225, 23.037], [6.824, 3.028, 19.823], [5.692, 6.442, 18.022], [9.233, 4.733, 23.028], [4.02, 6.218, 14.726], [6.567, 9.979, 21.929], [9.247, 4.195, 16.292], [5.105, 5.336, 13.526], [1.39, 1.15, 17.65], [2.729, 1.238, 21.451], [5.453, 8.227, 21.646], [4.389, 4.992, 18.591], [7.942, 6.484, 23.407], [9.283, 1.061, 17.357], [1.323, 6.484, 21.936], [6.572, 6.479, 21.934], [3.988, 4.726, 23.041], [10.389, 2.952, 17.17], [4.328, 7.875, 18.402], [1.255, 4.389, 17.724], [5.428, 6.227, 16.069], [6.949, 4.745, 17.796], [4.669, 3.602, 12.196], [2.562, 4.652, 9.402], [10.698, 1.066, 13.87], [1.95, 10.155, 14.066], [9.279, 3.065, 19.01], [10.648, 6.499, 16.713], [0.478, 0.445, 11.454], [6.488, 1.222, 18.03], [6.485, 2.983, 13.247], [8.839, 7.175, 9.689], [6.856, 4.293, 15.13], [2.732, 3.071, 13.356], [7.647, 10.004, 15.493], [3.516, 1.337, 15.578], [5.358, 3.079, 16.156]]}, "run_times": ["melt and quench of 2 cells with the learned potential PET-MAD, 64 runs (160 atoms): 1,966 to 6,242 s each on 4 vCPUs (AMD EPYC, Intel Xeon).", "r²SCAN relaxation, 128 runs (160 atoms): 118 to 1,112 s each on 16 vCPUs (AMD EPYC, Intel Xeon).", "HSE06 single point, 4 runs (160 atoms): 519 to 1,405 s each on 16 vCPUs (AMD EPYC, Intel Xeon)."]}